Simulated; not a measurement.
{"material": "Al0.75Sc0.25N with La on 16.7% of the cation sites, as a (0001) film at +3% biaxial strain", "series": ["Wurtzites with 8 La on cation sites, in a cell of 48 formula units, as a film at +3% strain: the host changes", "Al0.75Sc0.25N with 8 X on cation sites, in a cell of 48 formula units, as a film at +3% strain: the element X changes", "Al0.75Sc0.25N with n La on cation sites, in a cell of 48 formula units, as a film at +3% strain: the number n changes", "Al0.75Sc0.25N with 8 La on cation sites, in a cell of 48 formula units, as a film: the strain changes"], "method": "Plane-wave PAW DFT in our DFT code, with static nuclei, in a neutral periodic cell of 48 formula units, Al28Sc12La8N48. Structures were searched with the learned potential PET-MAD, which also proposed the steps, and relaxed on r²SCAN+rVV10's forces at the k-point (¼, ¼, ¼). Values in r²SCAN, PBEsol and LDA are each relaxed again in that functional, on its own lattice, and HSE06's are single points on the r²SCAN+rVV10 structures. Energies, gaps and charges are taken on four k-points that include Γ, after a search for lower electronic states, which also tries spin in the main method, and in the others if the gap is narrow. A gap is between the last filled and the first empty level there, a defect's included. The smooth cutoff is centred at 570 eV, or 510 eV in HSE06. The film is a bulk cell with no surfaces, whose plane is held at this strain from the same composition's stress-free wurtzite phase (positive is tensile). Its height is free. The cations are in one fixed quasi-random arrangement. Coordinations are Hoppe's effective ones, with their weighted bond lengths. The layered structure is the wurtzite's own cell, relaxed with each column's mean buckling held at zero, so it needn't be a minimum. Two cells' levels are lined up by the mean electrostatic potential at their N atoms. There is no vibrational, surface or interface energy.", "known_errors": ["The checks against measurements give mean differences, for r²SCAN+rVV10 unless another method is named. Our marks were set beforehand. A value's is in brackets, and changes between compositions or stresses have to be within 50% of their size, with 80% going the right way.", "The lattice constant a, against AlScN and GaScN films: 0.8% off on 13 values (mark 1%); the changes are 31% off; 9 of 9 go the right way. This met our marks.", "The ratio c/a, against AlScN, AlBN, GaScN and ZnMgO films: 0.9% off on 20 values (mark 1.5%); the changes are 33% off; 12 of 12 go the right way. This met our marks.", "The HSE06 gap, against AlScN, AlBN, AlYN and ZnMgO films: 12% off on 13 values (mark 10%); the changes are 39% off; 7 of 8 go the right way. This missed our marks.", "The dopant's share past which rock salt is lower than wurtzite, against where it first appears in films: 33% off on 4 values (mark 25%). This missed our marks. It's 49% against 35 to 40% in AlScN, 37% against 58% in ZnMgO, and 19% against 30% in AlCrN.", "Other dopants weren't checked, nor the effects of vacancies or strain.", "VASP's r²SCAN+rVV10 differs by 1% on 7 energies (of 339 meV per formula unit on average).", "In undoped crystals, on 33 energies (of 350 meV per formula unit on average), the differences from the RPA are 3% for r²SCAN+rVV10, 5% for r²SCAN, 9% for PBEsol, 6% for LDA and 4% for HSE06.", "A doped cell's stress-free phases are searched twice, the second time harder. So a lower form may remain.", "Another quasi-random arrangement of the dopants changed 36 energies between phases by 5% on average, and 27 meV per formula unit at most."], "energy_over_the_wurtzite_phase_meV_per_formula_unit": {"layered hexagonal (held flat)": {"r²SCAN+rVV10": 183.5, "r²SCAN": 189.0, "PBEsol": 146.2, "LDA": 146.2, "HSE06": 184.3, "methods_agree_on_the_sign": "yes"}}, "lowest_of_these": {"r²SCAN+rVV10": "wurtzite", "r²SCAN": "wurtzite", "PBEsol": "wurtzite", "LDA": "wurtzite", "HSE06": "wurtzite"}, "changes": {"from": "Al0.75Sc0.25N with La on 16.7% of the cation sites, as a (0001) film at 0% biaxial strain", "the layered hexagonal (held flat) phase's energy over the wurtzite phase's, in meV per formula unit": {"r²SCAN+rVV10": -124.8, "r²SCAN": -119.1, "PBEsol": -124.9, "LDA": -128.9, "HSE06": -123.8, "methods_agree_on_the_sign": "yes"}, "the wurtzite phase's gap, in eV": {"r²SCAN+rVV10": -0.18, "r²SCAN": -0.18, "PBEsol": -0.12, "LDA": -0.12, "HSE06": -0.2, "methods_agree_on_the_sign": "yes"}, "the wurtzite phase's last filled and first empty levels, in eV": {"HSE06": [0.01, -0.19]}}, "phases": {"wurtzite": {"search": "PET-MAD relaxed 17 starts, of which 17 kept this phase, and r²SCAN+rVV10 refined 1.", "r²SCAN+rVV10": {"a_A": 3.465, "c_A": 5.02, "c_over_a": 1.449, "mean_u": 0.4082, "least_and_most_buckling_of_a_column_A": [0.14, 0.65], "volume_per_cation_site_A3": 26.09, "by_element": {"Al": {"coordination": 3.9, "bond_A": 1.937, "bader_charge_e": 2.47}, "La": {"coordination": 4.3, "bond_A": 2.383, "bader_charge_e": 1.82}, "Sc": {"coordination": 4.0, "bond_A": 2.125, "bader_charge_e": 1.89}, "N": {"coordination": 3.4, "bond_A": 1.988, "bader_charge_e": -2.22}}, "mean_stress_in_the_plane_GPa": 5.3}, "r²SCAN": {"a_A": 3.471, "c_A": 5.035}, "PBEsol": {"a_A": 3.468, "c_A": 4.977}, "LDA": {"a_A": 3.44, "c_A": 4.926}, "gap_eV": {"r²SCAN+rVV10": 2.32, "r²SCAN": 2.36, "PBEsol": 1.96, "LDA": 1.99, "HSE06": 3.08}}, "layered hexagonal (held flat)": {"r²SCAN+rVV10": {"a_A": 3.465, "c_A": 4.685, "c_over_a": 1.352, "mean_u": 0.5, "least_and_most_buckling_of_a_column_A": [0.0, 0.0], "volume_per_cation_site_A3": 24.35, "by_element": {"Al": {"coordination": 3.7, "bond_A": 1.919, "bader_charge_e": 2.48}, "La": {"coordination": 4.3, "bond_A": 2.349, "bader_charge_e": 1.78}, "Sc": {"coordination": 4.3, "bond_A": 2.104, "bader_charge_e": 1.87}, "N": {"coordination": 3.4, "bond_A": 1.97, "bader_charge_e": -2.21}}, "mean_stress_in_the_plane_GPa": -7.0}, "r²SCAN": {"a_A": 3.471, "c_A": 4.717}, "PBEsol": {"a_A": 3.468, "c_A": 4.628}, "LDA": {"a_A": 3.44, "c_A": 4.576}, "gap_eV": {"r²SCAN+rVV10": 1.59, "r²SCAN": 1.62, "PBEsol": 1.25, "LDA": 1.21, "HSE06": 2.21}, "last_filled_and_first_empty_levels'_shifts_from_the_wurtzite_phase_eV": {"HSE06": [0.51, -0.36]}}}, "r²SCAN+rVV10_structure_of_the_wurtzite_phase": {"cell_A": [[10.394, 0.0, 0.0], [0.0, 12.002, 0.0], [0.0, 0.0, 10.039]], "fractional_positions": {"Al": "0.0027 0.0007 0.0074; 0.1655 0.2388 0.0203; 0.9896 0.1473 0.2493; 0.1753 0.4156 0.2274; 0.9955 0.9929 0.5029; 0.9978 0.1456 0.7575; 0.0056 0.4843 0.0201; 0.1619 0.9259 0.2569; 0.0274 0.5095 0.5044; 0.1584 0.7600 0.5164; 0.9992 0.6754 0.7674; 0.1568 0.9226 0.7525; 0.3475 0.1647 0.2574; 0.4960 0.3993 0.2699; 0.5163 0.2471 0.4995; 0.3455 0.5012 0.0209; 0.4928 0.7599 0.0116; 0.4968 0.9278 0.2507; 0.4783 0.7615 0.4970; 0.4899 0.9195 0.7643; 0.8513 0.2383 0.0075; 0.6704 0.1728 0.2431; 0.8437 0.2291 0.4995; 0.6771 0.1569 0.7652; 0.8275 0.7621 0.0074; 0.8336 0.9290 0.2458; 0.6286 0.5059 0.4651; 0.8450 0.9190 0.7755", "La": "0.1547 0.2548 0.4731; 0.1822 0.4171 0.7688; 0.0071 0.6723 0.2352; 0.6671 0.0160 0.5033; 0.8460 0.3998 0.7190; 0.6761 0.4831 0.0210; 0.8248 0.7454 0.5030; 0.6519 0.6680 0.7544", "Sc": "0.1683 0.7595 0.9777; 0.3212 0.0008 0.0038; 0.4945 0.2516 0.9871; 0.3301 0.9914 0.4874; 0.3299 0.1571 0.7403; 0.5015 0.4104 0.7106; 0.3327 0.6872 0.2413; 0.3374 0.5205 0.4709; 0.3310 0.6785 0.7377; 0.6679 0.0003 0.9886; 0.8510 0.3911 0.2777; 0.6487 0.6827 0.2366", "N": "0.0034 0.9971 0.1946; 0.1713 0.2384 0.2134; 0.9757 0.1379 0.4345; 0.1722 0.4448 0.4261; 0.9965 0.9924 0.6980; 0.1481 0.2255 0.7081; 0.0044 0.1583 0.9541; 0.1780 0.4142 0.0088; 0.0068 0.4788 0.2043; 0.1842 0.7846 0.1789; 0.0221 0.6648 0.4674; 0.1464 0.9124 0.4485; 0.0156 0.5313 0.6947; 0.1520 0.7639 0.7189; 0.9880 0.6556 0.9663; 0.1505 0.9299 0.9395; 0.3294 0.0076 0.2191; 0.5016 0.2503 0.1984; 0.3704 0.1611 0.4490; 0.4908 0.4004 0.4586; 0.3271 0.9876 0.7070; 0.5234 0.2299 0.6948; 0.3194 0.1707 0.9524; 0.4771 0.4192 0.9308; 0.3531 0.4951 0.2124; 0.4905 0.7778 0.1952; 0.3163 0.6984 0.4569; 0.4927 0.9068 0.4355; 0.3505 0.5178 0.6768; 0.4851 0.7789 0.6856; 0.3473 0.6603 0.9619; 0.4871 0.9089 0.9514; 0.6611 0.0107 0.2113; 0.8403 0.2266 0.1934; 0.6775 0.2046 0.4275; 0.9050 0.3822 0.4753; 0.6661 0.9922 0.7522; 0.8350 0.1986 0.6857; 0.6841 0.1795 0.9511; 0.8706 0.3930 0.9641; 0.6646 0.4818 0.2627; 0.8146 0.7761 0.2014; 0.6101 0.6610 0.4454; 0.8501 0.9222 0.4327; 0.6633 0.4927 0.6521; 0.8502 0.7650 0.7406; 0.6601 0.6850 0.9958; 0.8490 0.9191 0.9639"}}, "run_times": ["one phase's search with PET-MAD, and its r²SCAN+rVV10 relaxations in our DFT code, 2 runs (96 atoms): 244 to 362 s each on 4 vCPUs (AMD EPYC).", "one phase's r²SCAN+rVV10 relaxations in our DFT code as a clamped film, with starts and steps from PET-MAD (96 atoms): 178 s on 8 vCPUs (AMD EPYC).", "one route's r²SCAN+rVV10 relaxations and elastic bands in our DFT code, with starts and steps from PET-MAD (96 atoms): 6,581 s on 8 vCPUs (Intel Xeon).", "r²SCAN+rVV10 single points in our DFT code, with a search for lower electronic states and Bader charges (96 atoms): 769 s on 8 vCPUs (Intel Xeon).", "the phases, bands and saddle relaxed again in r²SCAN, in our DFT code, with steps from PET-MAD (96 atoms): 2,095 s on 8 vCPUs (Intel Xeon).", "r²SCAN single points in our DFT code, with a search for lower electronic states (96 atoms): 863 s on 8 vCPUs (Intel Xeon).", "the phases, bands and saddle relaxed again in PBEsol, in our DFT code, with steps from PET-MAD (96 atoms): 1,457 s on 8 vCPUs (Intel Xeon).", "PBEsol single points in our DFT code, with a search for lower electronic states (96 atoms): 172 s on 8 vCPUs (Intel Xeon).", "the phases, bands and saddle relaxed again in LDA, in our DFT code, with steps from PET-MAD (96 atoms): 1,686 s on 8 vCPUs (Intel Xeon).", "LDA single points in our DFT code, with a search for lower electronic states (96 atoms): 90 s on 8 vCPUs (Intel Xeon).", "HSE06 single points in our DFT code, with a search for lower electronic states (96 atoms): 32 s on one H100."]}